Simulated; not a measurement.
{"material": "amorphous Sn₆₆Si₂₇Zn₇ oxide", "family": "amorphous oxide semiconductors", "design": {"base": "Sn", "second": "Zn", "second_percent": 7, "third": "Si", "third_percent": 27, "fourth": null, "fourth_percent": 0}, "nominal_atomic_percent": {"O": 65.87, "Si": 9.22, "Sn": 22.53, "Zn": 2.39}, "method": "One cell of this glass, which learned potentials quenched from the melt and DFT then relaxed. One cell's values scatter about the glass's. Springs kept the hot anions from pairing. So fast a quench leaves more disorder than a real glass has, and the composition may really crystallise or unmix. VASP then calculated the cells in r²SCAN+rVV10 at one k-point, without spin. A cell counts as relaxed if no force is over 0.15 eV/Å. A learned potential proposes how the ions follow a strain or a field, and directions in which it slides are pinned. That can leave one cell's modulus a fifth too high. The moduli are Voigt's averages, an upper bound. Neighbours are counted within 1.32 times the cation's usual distance to its three nearest anions, and their means are over the cations. The mean bond length averages each kind of bond's median. The formation energy is from the elements' crystals and molecules, whose runs had their own cutoff and k-meshes, with no correction. The electrons' responses are plain r²SCAN's. ε∞ is from our DFT code, by perturbation theory on a 3×3×3 mesh, with the cells as VASP had relaxed them. The ions' part of κ is VASP's, with Born charges from a finite field at one k-point. The spectrum is VASP's, of independent electrons on a 3×3×3 mesh, with the empty bands raised by HSE06's shift. Tauc's line is fitted where α is 30,000 to 200,000 per cm, and no gap is given where it ends well below the cells' lowest transitions. The index is at 633 nm, from our DFT code's ε∞, with that spectrum's dispersion.", "check_against_measurements": {"summary": "Against measurements on dense films and bulk glasses of oxides and oxynitrides, this method's mean error, and its root-mean-square error in a change, were: density 1% low and 5% (45 cases); Young's modulus 18% low and 21% (29 cases); index 1% high and 3% (34 cases); dielectric constant κ 3% low and 37% (76 cases); Tauc gap 13% low and 23% (31 cases, and 1 with no value). Over amorphous materials of all sorts, they were 1% high and 2% for 50 bond lengths, and 1% high and 13% for 53 coordination numbers. No formation energy or thermal conductivity was compared. Those cases had ε∞ from VASP's finite field at one k-point, so the index and κ with our DFT code's ε∞ haven't been compared with measurements.", "properties": {"density": {"bar": "met", "least_change_taken_as_resolved": "12%"}, "Young's modulus": {"bar": "missed, with an error in a change of 21% (23% among films), against a bar of 11% and 64% for predicting no change", "least_change_taken_as_resolved": "26%"}, "refractive index": {"bar": "missed, with an error in a change of 4.1% among films, against a bar of 3.5% and 19% for predicting no change", "least_change_taken_as_resolved": "7%"}, "dielectric constant κ": {"bar": "missed, with an error in a change of 37% (45% among films), against a bar of 15% and 90% for predicting no change", "least_change_taken_as_resolved": "57%"}, "mean bond length": {"bar": "missed, with an error in a change of 2.7% among films, against a bar of 2% and 22% for predicting no change", "least_change_taken_as_resolved": "4%"}, "mean coordination number": {"bar": "missed, with an error in a change of 13% (15% among films), against a bar of 10% and 69% for predicting no change", "least_change_taken_as_resolved": "17%"}}}, "atoms_in_the_cell": {"O": 66, "Si": 9, "Sn": 23, "Zn": 2}, "density_g_per_cm3": 5.469, "youngs_modulus_gpa": 108.848, "mean_coordination": 5.294, "mean_bond_length_angstrom": 1.968, "formation_energy_ev_per_atom": -2.026, "static_dielectric_constant": 12.009, "refractive_index": 1.957, "bulk_modulus_gpa": 84.825, "shear_modulus_gpa": 42.316, "electronic_dielectric_constant": 3.695, "hse06_gap_between_levels_at_gamma_ev": 2.952, "failures": [], "structure_from_the_learned_potential": {"cubic_cell_side_angstrom": 10.85, "positions_angstrom": {"O": [[8.067, 9.837, 3.92], [3.885, 3.909, 7.999], [0.475, 6.608, 0.175], [5.97, 2.893, 10.081], [8.152, 9.209, 8.327], [1.517, 10.071, 8.001], [8.55, 6.478, 0.103], [1.378, 3.244, 7.435], [1.339, 3.976, 1.446], [6.196, 4.185, 6.893], [10.506, 8.148, 9.109], [6.374, 7.114, 9.408], [2.276, 2.219, 9.45], [4.602, 2.809, 5.4], [10.807, 0.336, 3.201], [6.169, 5.306, 0.527], [9.71, 6.705, 4.598], [10.558, 9.107, 6.041], [2.107, 1.046, 5.685], [5.712, 8.006, 1.775], [9.197, 2.361, 2.49], [1.268, 6.349, 3.513], [3.142, 0.17, 2.916], [9.79, 0.052, 9.575], [3.927, 3.921, 0.493], [8.493, 10.692, 6.282], [4.784, 10.71, 5.025], [0.014, 9.811, 0.82], [3.901, 9.141, 7.125], [1.892, 4.912, 9.498], [6.832, 1.784, 6.415], [8.341, 3.995, 4.393], [2.55, 4.693, 5.273], [4.501, 1.142, 8.404], [1.317, 1.065, 1.028], [5.862, 10.353, 10.013], [10.123, 5.25, 9.116], [4.749, 7.934, 4.246], [9.163, 3.762, 7.189], [6.097, 3.091, 1.845], [8.176, 9.138, 0.32], [2.736, 7.618, 5.464], [6.785, 1.543, 4.007], [7.543, 6.771, 3.164], [0.574, 6.182, 6.838], [2.89, 8.822, 1.679], [6.174, 8.762, 6.165], [7.668, 1.507, 8.683], [5.593, 5.018, 4.44], [9.46, 7.954, 2.277], [6.327, 10.594, 2.047], [3.404, 9.927, 9.618], [9.518, 1.796, 5.063], [3.669, 5.917, 2.65], [8.417, 6.366, 7.301], [0.207, 3.724, 4.222], [8.271, 0.954, 0.54], [1.195, 8.852, 3.81], [2.447, 7.619, 8.691], [10.18, 2.962, 10.604], [7.609, 4.775, 9.226], [10.594, 0.85, 7.29], [3.043, 2.777, 2.994], [9.683, 5.234, 2.249], [4.094, 0.96, 0.395], [4.921, 6.696, 6.711]], "Si": [[8.815, 5.03, 8.152], [7.18, 5.99, 10.258], [4.365, 8.077, 5.93], [9.183, 6.514, 3.098], [2.404, 3.674, 8.667], [2.849, 9.109, 8.347], [9.582, 3.038, 3.937], [5.525, 3.773, 0.48], [4.474, 0.277, 9.804]], "Sn": [[5.861, 2.61, 8.152], [6.581, 3.317, 4.99], [0.61, 7.412, 5.23], [7.281, 1.555, 2.112], [0.859, 6.502, 8.872], [7.461, 8.865, 2.193], [7.755, 10.614, 9.794], [10.266, 1.108, 0.463], [5.6, 6.39, 2.974], [6.963, 7.66, 7.62], [2.04, 4.517, 3.289], [1.723, 1.22, 7.572], [4.319, 4.811, 6.168], [3.59, 1.358, 4.447], [1.41, 10.173, 2.258], [10.19, 9.736, 7.951], [2.738, 2.431, 0.935], [2.843, 7.671, 3.324], [6.681, 10.676, 5.313], [9.853, 10.551, 4.737], [8.83, 1.806, 7.052], [10.533, 4.756, 0.478], [9.915, 8.082, 0.263]], "Zn": [[0.66, 4.37, 6.043], [4.494, 10.035, 1.759]]}}, "structure_relaxed_by_dft": {"cubic_cell_side_angstrom": 10.818, "positions_angstrom": {"O": [[8.06, 9.819, 3.902], [3.886, 3.913, 7.994], [0.478, 6.592, 0.194], [5.971, 2.878, 10.078], [8.117, 9.167, 8.3], [1.515, 10.03, 7.958], [8.525, 6.453, 0.103], [1.392, 3.232, 7.416], [1.324, 3.959, 1.442], [6.193, 4.186, 6.874], [10.48, 8.13, 9.088], [6.329, 7.086, 9.381], [2.269, 2.216, 9.448], [4.579, 2.796, 5.401], [10.805, 0.369, 3.201], [6.153, 5.294, 0.551], [9.69, 6.666, 4.606], [10.528, 9.075, 6.02], [2.084, 1.031, 5.661], [5.698, 7.978, 1.741], [9.167, 2.343, 2.472], [1.259, 6.333, 3.493], [3.139, 0.156, 2.903], [9.768, 0.048, 9.545], [3.904, 3.921, 0.471], [8.48, 10.66, 6.274], [4.772, 10.669, 5.009], [10.809, 9.781, 0.839], [3.914, 9.123, 7.114], [1.884, 4.902, 9.494], [6.807, 1.775, 6.402], [8.31, 3.99, 4.372], [2.54, 4.698, 5.263], [4.48, 1.15, 8.374], [1.315, 1.053, 1.008], [5.836, 10.307, 9.962], [10.097, 5.237, 9.094], [4.75, 7.906, 4.212], [9.162, 3.76, 7.156], [6.058, 3.09, 1.871], [8.14, 9.099, 0.31], [2.744, 7.619, 5.439], [6.763, 1.535, 3.998], [7.51, 6.748, 3.184], [0.588, 6.175, 6.834], [2.866, 8.781, 1.648], [6.169, 8.742, 6.126], [7.653, 1.51, 8.665], [5.563, 5.002, 4.414], [9.424, 7.917, 2.279], [6.31, 10.562, 2.035], [3.369, 9.912, 9.602], [9.485, 1.797, 5.046], [3.65, 5.887, 2.624], [8.397, 6.356, 7.269], [0.215, 3.711, 4.212], [8.236, 0.946, 0.536], [1.173, 8.834, 3.794], [2.459, 7.586, 8.66], [10.134, 2.951, 10.559], [7.582, 4.758, 9.194], [10.573, 0.857, 7.273], [3.05, 2.765, 2.98], [9.632, 5.188, 2.253], [4.096, 0.959, 0.406], [4.929, 6.69, 6.687]], "Si": [[8.795, 5.022, 8.124], [7.15, 5.974, 10.233], [4.375, 8.078, 5.897], [9.147, 6.477, 3.108], [2.404, 3.668, 8.66], [2.848, 9.082, 8.324], [9.556, 3.035, 3.915], [5.5, 3.767, 0.495], [4.455, 0.28, 9.776]], "Sn": [[5.85, 2.615, 8.141], [6.555, 3.311, 4.973], [0.619, 7.389, 5.222], [7.251, 1.553, 2.104], [0.865, 6.49, 8.864], [7.441, 8.839, 2.187], [7.729, 10.577, 9.761], [10.228, 1.106, 0.459], [5.579, 6.36, 2.935], [6.925, 7.624, 7.591], [2.038, 4.501, 3.282], [1.726, 1.211, 7.552], [4.309, 4.806, 6.153], [3.576, 1.345, 4.433], [1.409, 10.146, 2.243], [10.15, 9.705, 7.919], [2.726, 2.424, 0.925], [2.833, 7.648, 3.301], [6.672, 10.652, 5.3], [9.845, 10.531, 4.723], [8.811, 1.807, 7.035], [10.494, 4.74, 0.477], [9.883, 8.057, 0.266]], "Zn": [[0.626, 4.359, 6.043], [4.484, 9.984, 1.73]]}}, "run_times": ["melt and quench on the learned potential PET-MAD-S 1.6, 6 runs (97 to 100 atoms): 6,099 to 15,128 s each on 4 vCPUs (AMD EPYC).", "r²SCAN response to a field in our DFT code, 4 runs (97 to 100 atoms): 26 to 33 s each on one H100."]}